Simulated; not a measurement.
{"formula": "KBiS2", "space_group": "R-3m", "property": "infrared spectrum", "method": {"name": "r²SCAN+rVV10, from the harmonic vibrations at Γ and the Born charges, with the response to a field in r²SCAN", "program": "dft", "known_error": "In our tests of r²SCAN on 200 measured infrared and Raman lines of 41 crystals, half of the frequencies were within 1.6% and nine in ten within 7%, soft ones worst, but no intensity was compared with a measurement."}, "notes": ["By symmetry, the optical modes are A1g + Eg, seen in Raman spectra alone; and 2A2u + 2Eu, seen in infrared spectra alone.", "Only a few kinds of bond are examined in naming a mode's motion, so it may also stretch others.", "The lines are at their harmonic, transverse frequencies. Stability away from Γ wasn't calculated. Intensities are areas, averaged over directions and for a mole of the formula as it's written. A relative one has the largest as 100, and is null where symmetry forbids the line. Brackets give the direction of the field that is absorbed. Only the main shares of the kinetic energy are given.", "The values leave out spin–orbit coupling.", "The remaining notes are on the crystal's structure and ground state.", "Without spin–orbit coupling, the gap in r²SCAN+rVV10 of a compound of Pb, Bi or Po can be far wider than the real one, as it is in PbTe and Bi₂Te₃.", "With spin–orbit coupling a gap in r²SCAN+rVV10 is usually too narrow, so it needn't be nearer the real one than the gap without."], "caution": "The crystal's structure or ground state is in some doubt; see the notes after the results.", "values": {"infrared_active_lines": 4, "strongest_line_cm-1": 145, "its_intensity_km_per_mol": 1234, "total_intensity_km_per_mol": 2171, "highest_polar_longitudinal_frequency_cm-1": 277, "lines": [{"frequency_cm-1": 66, "symmetry": "Eu (⊥ c)", "relative_intensity": 54, "raman_active": false, "kinetic_energy": "K 43%, Bi 32%, S 26%"}, {"frequency_cm-1": 145, "symmetry": "Eu (⊥ c)", "relative_intensity": 100, "raman_active": false, "kinetic_energy": "S 54%, K 45%"}, {"frequency_cm-1": 154, "symmetry": "A2u (∥ c)", "relative_intensity": 6, "raman_active": false, "kinetic_energy": "K 87%"}, {"frequency_cm-1": 216, "symmetry": "Eg", "relative_intensity": null, "raman_active": true, "kinetic_energy": "S 100%", "motion": "stretches Bi–S"}, {"frequency_cm-1": 227, "symmetry": "A2u (∥ c)", "relative_intensity": 16, "raman_active": false, "kinetic_energy": "S 79%, Bi 21%", "motion": "stretches Bi–S"}, {"frequency_cm-1": 258, "symmetry": "A1g", "relative_intensity": null, "raman_active": true, "kinetic_energy": "S 100%"}]}, "structure": {"cell": {"a": 4.105, "c": 22.032}, "sites": [["K", "3a", 0, 0, 0], ["Bi", "3b", 0, 0, 0.5], ["S", "6c", 0, 0, 0.2382]], "relaxed_in": "r²SCAN+rVV10", "starting_structure": "a measured one from the Crystallography Open Database"}, "ground_state": {"method": "r²SCAN+rVV10", "program": "dft", "energy_above_hull_meV_per_atom": 0, "magnetic_order": "none"}, "notes_on_the_results": {"notes": ["The Born charges, as means over directions and each element's atoms, are 1.24 for K, 4.60 for Bi and −2.92 for S. A line's dipole needn't follow from the mean Born charges, since their principal values run from 0.94 to 1.83 for K, from 1.61 to 6.09 for Bi and from −3.52 to −1.72 for S.", "The remaining notes are on the crystal's structure and ground state.", "Learned potentials relaxed some other structures of this formula and put them higher, and DFT didn't calculate them, so one may still be lower."]}, "run_times": {"this_property": ["r²SCAN+rVV10 finite-difference Γ-point phonons with their ground state (4 atoms, 196 k-points): 11 s on 16 vCPUs (AMD EPYC).", "r²SCAN DFPT permittivity and Born charges with their ground state (4 atoms, 196 k-points, further k-points of its own for the field's response): 22 s on 4 vCPUs (AMD EPYC).", "Together these used 4.4 vCPU-minutes."]}}